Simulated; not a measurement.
{"formula": "GaP", "space_group": "P6_3mc", "property": "vacancy", "of": {"defect": "Ga vacancy", "charge": 0}, "method": {"name": "r²SCAN supercell, relaxed in a fixed cell", "program": "dft", "known_error": "In 25 pure metals the vacancy's energy was 0.3 eV from the measured one on average and up to 1.1 eV off, and five vacancies other than O's in compounds with a gap were 0.2 to 1.1 eV too low; no alloy or metallic compound was checked, and of magnetic compounds only two oxides, whose O vacancies were 0.3 and 0.9 eV too high."}, "notes": ["It is in a supercell of 72 atoms that repeats every 11.5 Å.", "In the compound the chemical potential of Ga is at most its element's, and wherever it is lower, the vacancy costs less by as much.", "This functional tends to spread holes that may really be localised, with a distortion and a deep level, and no starting structure was made to localise a single one.", "Only the neutral defect was calculated, though in a crystal with a gap a charged one may cost less.", "The remaining notes are on the crystal's structure and ground state.", "The gap in r²SCAN is typically 20 to 30% too narrow, by our tests."], "caution": "Some of these results are doubtful; see the notes after them.", "structure": {"cell": {"a": 3.844, "c": 6.334}, "sites": [["Ga", "2b", "1/3", "2/3", 0], ["P", "2b", "1/3", "2/3", 0.3739]], "relaxed_in": "r²SCAN", "starting_structure": "a calculated one from the Open Quantum Materials Database"}, "values": {"formation_energy_with_its_atom_put_in_its_element_eV": 4.66, "the_same_with_no_atom_moved_eV": 4.77, "element_as": "α-Ga (space group Cmce)", "change_of_net_moment_muB": 1.1}, "ground_state": {"method": "r²SCAN", "program": "dft", "energy_above_hull_meV_per_atom": 10, "magnetic_order": "none"}, "notes_on_the_results": {"notes": ["The energy with no atom moved is rough, since it adds the gain by relaxing as found on the relaxation's coarser k-points.", "Relaxing moves the nearest atoms: 4 P by 0.11 Å inwards on average.", "The crystal's gap in r²SCAN is 1.73 eV, and the vacancy leaves 3.0 holes in the valence band or near it. Electrons or holes crowd the band of so small a cell, and an estimate of that, 0.07 eV, has been taken off the energy.", "The final run's finer k-points raised the vacancy's energy by 0.09 eV, which is included. A learned potential (PET-OMat) gave DFT its first guess, and found no other low minimum by pushing the atoms around this vacancy. Two further starting structures for DFT had a new bond between two of the vacancy's anions. Those gave no clearly lower form.", "The remaining notes are on the crystal's structure and ground state.", "The crystal lies 10 meV per atom above another structure of this formula, a measured one (COD 9008846) in space group F-43m."]}, "run_times": {"this_property": ["The learned potential PET-OMat, relaxations of a supercell with a vacancy (71 atoms, 1 defect position): 45 s on 16 vCPUs (AMD EPYC).", "r²SCAN relaxation in a fixed cell, 7 runs (2×2×2 k-mesh): from 26 s (71 atoms, 5 steps) to 47 s (71 atoms, spin-polarised, 2 steps) on 16 vCPUs (AMD EPYC), summing to 4.5 min.", "r²SCAN single point, 8 runs (71 atoms, spin-polarised): from 32 s (2×2×2 k-mesh) to 1.8 min (3×3×3 k-mesh) on 16 vCPUs (AMD EPYC), summing to 6.9 min.", "r²SCAN single point, 2 runs (4 atoms): 4 s (144 k-points) and 5 s (486 k-points) on 4 vCPUs (AMD EPYC).", "Together these used 3.3 vCPU-hours.", "Its runs, timed or not, include those on the perfect crystal, but not any shared ones behind its element's energy."]}}